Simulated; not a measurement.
{"material": "amorphous Ta₇₄Si₂₆ oxide", "family": "optical oxide films and glasses", "design": {"base": "Ta", "second": "Si", "second_percent": 26, "third": null, "third_percent": 0, "fourth": null, "fourth_percent": 0}, "nominal_atomic_percent": {"O": 70.33, "Si": 7.72, "Ta": 21.96}, "method": "One cell of this glass, which learned potentials quenched from the melt and DFT then relaxed. One cell's values scatter about the glass's. Springs kept the hot anions from pairing. So fast a quench leaves more disorder than a real glass has, and the composition may really crystallise or unmix. VASP then calculated the cells in r²SCAN+rVV10 at one k-point, without spin. A cell counts as relaxed if no force is over 0.15 eV/Å. A learned potential proposes how the ions follow a strain or a field, and directions in which it slides are pinned. That can leave one cell's modulus a fifth too high. The moduli are Voigt's averages, an upper bound. Neighbours are counted within 1.32 times the cation's usual distance to its three nearest anions, and their means are over the cations. The mean bond length averages each kind of bond's median. The formation energy is from the elements' crystals and molecules, whose runs had their own cutoff and k-meshes, with no correction. The electrons' responses are plain r²SCAN's. The spectrum is of independent electrons on a finer mesh, with the empty bands raised by HSE06's shift. Tauc's line is fitted where α is 30,000 to 200,000 per cm, and no gap is given where it ends well below the cells' lowest transitions. The index is at 633 nm, from ε∞ in a finite field, with that spectrum's dispersion.", "check_against_measurements": {"summary": "Against measurements on dense films and bulk glasses of oxides and oxynitrides, this method's mean error, and its root-mean-square error in a change, were: density 1% low and 5% (45 cases); Young's modulus 18% low and 21% (29 cases); index 1% high and 3% (34 cases); dielectric constant κ 3% low and 37% (76 cases); Tauc gap 13% low and 23% (31 cases, and 1 with no value). Over amorphous materials of all sorts, they were 1% high and 2% for 50 bond lengths, and 1% high and 13% for 53 coordination numbers. No formation energy or thermal conductivity was compared.", "properties": {"density": {"bar": "met", "least_change_taken_as_resolved": "12%"}, "Young's modulus": {"bar": "missed, with an error in a change of 21% (23% among films), against a bar of 11% and 64% for predicting no change", "least_change_taken_as_resolved": "26%"}, "refractive index": {"bar": "missed, with an error in a change of 4.1% among films, against a bar of 3.5% and 19% for predicting no change", "least_change_taken_as_resolved": "7%"}, "dielectric constant κ": {"bar": "missed, with an error in a change of 37% (45% among films), against a bar of 15% and 90% for predicting no change", "least_change_taken_as_resolved": "57%"}, "Tauc gap": {"bar": "missed, with an error in a change of 23%, against a bar of 9% and 39% for predicting no change", "least_change_taken_as_resolved": "26%"}, "mean bond length": {"bar": "missed, with an error in a change of 2.7% among films, against a bar of 2% and 22% for predicting no change", "least_change_taken_as_resolved": "4%"}, "mean coordination number": {"bar": "missed, with an error in a change of 13% (15% among films), against a bar of 10% and 69% for predicting no change", "least_change_taken_as_resolved": "17%"}}}, "atoms_in_the_cell": {"O": 69, "Si": 7, "Ta": 22}, "density_g_per_cm3": 5.825, "youngs_modulus_gpa": 89.06, "mean_coordination": 5.069, "mean_bond_length_angstrom": 1.873, "formation_energy_ev_per_atom": -2.996, "static_dielectric_constant": 11.396, "refractive_index": 1.892, "tauc_gap_ev": 4.933, "bulk_modulus_gpa": 63.805, "shear_modulus_gpa": 35.136, "electronic_dielectric_constant": 3.454, "hse06_gap_between_levels_at_gamma_ev": 4.838, "failures": [], "structure_from_the_learned_potential": {"cubic_cell_side_angstrom": 11.483, "positions_angstrom": {"O": [[3.458, 3.831, 4.624], [5.117, 5.505, 5.341], [3.709, 11.251, 11.389], [5.503, 0.833, 9.871], [9.7, 2.533, 5.204], [9.01, 4.146, 9.108], [3.411, 2.697, 10.86], [8.544, 3.846, 2.824], [1.716, 9.761, 8.508], [0.768, 0.719, 1.013], [6.194, 10.841, 0.654], [4.718, 6.241, 0.248], [3.187, 7.893, 10.355], [10.341, 0.344, 9.671], [8.36, 8.338, 0.724], [8.289, 4.319, 0.118], [2.671, 10.504, 2.156], [1.289, 7.407, 8.208], [5.426, 10.653, 6.585], [8.157, 11.386, 7.874], [10.496, 7.323, 1.906], [4.997, 10.41, 3.544], [3.845, 4.92, 9.581], [3.32, 8.569, 6.771], [10.778, 2.366, 7.742], [1.835, 1.94, 6.534], [10.98, 4.79, 1.488], [5.017, 3.756, 1.195], [5.817, 8.258, 10.419], [1.495, 9.773, 11.217], [8.482, 8.544, 8.767], [8.038, 10.142, 2.534], [0.816, 8.921, 5.985], [6.92, 1.914, 5.937], [5.37, 8.228, 5.384], [7.2, 1.828, 0.724], [6.429, 4.582, 9.638], [0.53, 4.025, 5.549], [9.995, 9.723, 6.968], [0.645, 10.313, 3.58], [7.295, 4.266, 5.571], [8.069, 6.47, 10.214], [7.816, 10.79, 5.078], [11.299, 0.234, 5.911], [3.542, 0.883, 8.162], [4.469, 8.734, 1.107], [1.406, 5.665, 3.209], [10.076, 1.858, 1.969], [4.677, 1.105, 2.083], [8.12, 1.692, 9.753], [4.404, 1.866, 5.886], [1.481, 8.087, 2.119], [10.568, 10.31, 1.2], [8.072, 10.36, 10.327], [7.552, 1.277, 3.341], [0.612, 7.023, 11.142], [5.102, 3.869, 7.474], [2.181, 5.158, 0.706], [9.941, 8.879, 4.016], [6.005, 3.175, 3.754], [2.647, 6.201, 5.938], [3.0, 11.171, 5.763], [10.92, 9.415, 9.849], [5.234, 6.432, 7.974], [10.509, 2.826, 11.023], [2.851, 8.877, 4.184], [9.871, 11.454, 3.799], [1.533, 0.727, 9.999], [0.629, 1.792, 3.909]], "Si": [[1.774, 8.697, 7.295], [3.192, 1.073, 6.594], [8.249, 11.317, 3.585], [5.18, 4.94, 8.672], [1.892, 9.386, 2.99], [4.5, 7.776, 11.296], [7.954, 4.864, 10.109]], "Ta": [[1.373, 8.307, 9.944], [0.662, 6.444, 1.51], [4.224, 9.815, 5.14], [3.449, 1.03, 10.054], [1.974, 4.896, 4.788], [4.493, 10.593, 1.584], [3.742, 4.582, 11.468], [0.315, 11.161, 10.952], [9.654, 3.578, 1.235], [6.969, 0.143, 6.494], [4.447, 6.91, 6.317], [0.033, 2.138, 5.98], [10.896, 9.96, 5.292], [11.376, 0.676, 2.692], [5.285, 3.553, 5.581], [9.507, 10.138, 8.742], [7.673, 8.284, 10.478], [5.937, 2.371, 2.035], [9.584, 9.003, 2.07], [9.792, 2.391, 9.382], [7.006, 0.475, 10.828], [8.074, 3.021, 4.487]]}}, "structure_relaxed_by_dft": {"cubic_cell_side_angstrom": 11.461, "positions_angstrom": {"O": [[3.311, 3.875, 4.599], [5.017, 5.618, 5.198], [3.709, 11.251, 11.362], [5.509, 0.845, 9.883], [9.727, 2.676, 5.049], [9.002, 4.131, 9.078], [3.459, 2.736, 10.848], [8.115, 3.583, 2.645], [1.69, 9.786, 8.515], [0.773, 0.743, 1.039], [6.207, 10.733, 0.573], [4.723, 6.28, 0.314], [3.187, 7.906, 10.389], [10.345, 0.308, 9.638], [8.375, 8.264, 0.741], [8.181, 4.254, 0.08], [2.693, 10.533, 2.168], [1.313, 7.419, 8.208], [5.368, 10.681, 6.562], [8.122, 11.176, 7.938], [10.488, 7.304, 1.929], [5.013, 10.502, 3.544], [3.824, 4.998, 9.61], [3.326, 8.631, 6.775], [10.674, 2.307, 7.651], [1.829, 1.985, 6.508], [10.828, 4.766, 1.487], [5.179, 3.808, 1.137], [5.8, 8.271, 10.411], [1.532, 9.782, 11.214], [8.53, 8.455, 8.79], [7.991, 10.063, 2.533], [0.845, 8.92, 5.967], [7.196, 1.748, 5.976], [5.378, 8.288, 5.383], [7.425, 1.705, 0.705], [6.39, 4.533, 9.523], [0.473, 4.088, 5.645], [10.037, 9.671, 6.979], [0.656, 10.259, 3.557], [7.125, 4.204, 5.549], [7.995, 6.423, 10.199], [7.873, 10.599, 5.108], [11.23, 0.249, 5.858], [3.529, 0.911, 8.137], [4.478, 8.783, 1.157], [1.257, 5.714, 3.264], [10.084, 1.875, 2.073], [4.951, 1.161, 1.91], [8.072, 1.654, 9.584], [4.434, 1.92, 5.884], [1.517, 8.062, 2.053], [10.553, 10.301, 1.196], [8.148, 10.291, 10.349], [7.542, 1.177, 3.41], [0.597, 6.967, 11.111], [4.915, 3.968, 7.396], [2.199, 5.138, 0.793], [9.921, 8.816, 4.024], [5.864, 2.999, 3.81], [2.605, 6.27, 5.986], [2.975, 11.217, 5.706], [10.943, 9.347, 9.914], [5.219, 6.48, 7.951], [10.388, 2.738, 11.031], [2.881, 8.854, 4.149], [9.865, 11.365, 3.776], [1.543, 0.776, 10.011], [0.68, 1.801, 3.927]], "Si": [[1.772, 8.724, 7.3], [3.199, 1.121, 6.568], [8.234, 11.202, 3.62], [5.113, 4.979, 8.631], [1.921, 9.355, 2.943], [4.503, 7.818, 11.332], [7.898, 4.824, 10.052]], "Ta": [[1.371, 8.287, 9.959], [0.638, 6.403, 1.505], [4.217, 9.863, 5.107], [3.469, 1.07, 10.034], [1.869, 4.99, 4.847], [4.52, 10.674, 1.579], [3.78, 4.614, 0.029], [0.334, 11.153, 10.946], [9.553, 3.488, 1.196], [7.022, 0.007, 6.514], [4.424, 6.985, 6.306], [0.036, 2.153, 5.916], [10.872, 9.924, 5.27], [11.391, 0.66, 2.717], [5.114, 3.684, 5.485], [9.554, 10.044, 8.763], [7.659, 8.244, 10.485], [6.19, 2.494, 1.989], [9.571, 8.984, 2.075], [9.738, 2.355, 9.313], [7.04, 0.415, 10.793], [7.978, 2.917, 4.53]]}}, "run_times": ["melt and quench on the learned potential PET-MAD-S 1.6 (with VASP's single points, to correct its pressure), 6 runs (98 to 101 atoms): 5,608 to 10,074 s each on 4 vCPUs (AMD EPYC).", "r²SCAN+rVV10 relaxation in VASP, 6 runs (98 to 101 atoms): 657 to 2,163 s each on 16 vCPUs (AMD EPYC).", "r²SCAN response to a field in VASP, 4 runs (98 to 101 atoms): 2,990 to 4,111 s each on 16 vCPUs (AMD EPYC).", "r²SCAN+rVV10 force constants in VASP, 4 runs (98 to 101 atoms): 692 to 1,414 s each on 16 vCPUs (AMD EPYC).", "r²SCAN+rVV10 elastic constants in VASP, 6 runs (98 to 101 atoms): 1,096 to 1,799 s each on 16 vCPUs (AMD EPYC).", "HSE06 levels in VASP, 4 runs (98 to 101 atoms): 207 to 338 s each on 16 vCPUs (AMD EPYC, Intel Xeon).", "r²SCAN optical spectrum in VASP, 4 runs (98 to 101 atoms): 714 to 1,003 s each on 16 vCPUs (AMD EPYC).", "r²SCAN response to a field in VASP (again, by damped steps, as the Born charges had missed their sum rule), 2 runs (98 to 101 atoms): 3,726 to 3,909 s each on 16 vCPUs (AMD EPYC)."]}